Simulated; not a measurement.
{"formula": "C15H10Cl2O", "space_group": "P-1", "property": "Bader charges", "method": {"name": "r²SCAN+rVV10, with Bader's analysis of the density", "program": "our DFT code", "known_error": "In our tests on over 100 crystals, our DFT code's and VASP's mean charges of an element differed by 0.01 e in the median, and by about 0.3 e at most, in perchlorates, where our DFT code's match a calculation with all the electrons."}, "notes": ["Sites are numbered by element in the order of the structure's list, and are given only where an element's atoms differ by 0.05 e or more.", "A Bader charge is not an oxidation state: in a salt it's usually smaller, and in an alloy it also counts how the atoms share the space.", "Our own script averages the atoms' charges, and gives any maximum of the density on a bond between two like atoms of a non-metal or metalloid to those atoms.", "The remaining notes are on the crystal's structure and ground state.", "In a crystal of molecules, the gap in r²SCAN+rVV10 was typically 35 to 45% narrower than by G₀W₀ in our tests."], "structure": {"cell": {"a": 5.83, "b": 7.149, "c": 14.552, "alpha": 102, "beta": 95.1, "gamma": 93.11}, "sites": [["C", "2i", -0.0008, 0.206, 0.4623], ["C", "2i", 0.0163, 0.0714, 0.2918], ["C", "2i", 0.0684, 0.6373, 0.3773], ["C", "2i", 0.0838, 0.0309, 0.7951], ["C", "2i", 0.1025, 0.519, 0.2084], ["C", "2i", 0.114, 0.903, 0.6309], ["C", "2i", 0.152, 0.7069, 0.4679], ["C", "2i", 0.1977, 0.5436, 0.3025], ["C", "2i", 0.2217, 0.4368, 0.1338], ["C", "2i", 0.3099, 0.1116, 0.8071], ["C", "2i", 0.3416, 0.9827, 0.642], ["C", "2i", 0.4161, 0.477, 0.3202], ["C", "2i", 0.4365, 0.0878, 0.7297], ["C", "2i", 0.4381, 0.3744, 0.1539], ["C", "2i", 0.465, 0.6089, 0.7535], ["H", "2i", 0.0666, 0.4318, 0.8063], ["H", "2i", 0.1118, 0.3432, 0.6426], ["H", "2i", 0.1476, 0.4189, 0.0614], ["H", "2i", 0.1921, 0.134, 0.3009], ["H", "2i", 0.3332, 0.7016, 0.491], ["H", "2i", 0.2988, 0.664, 0.7401], ["H", "2i", 0.3849, 0.1904, 0.8759], ["H", "2i", 0.3884, 0.8485, 0.2614], ["H", "2i", 0.445, 0.9654, 0.583], ["H", "2i", 0.4928, 0.4909, 0.3922], ["O", "2i", 0.2112, 0.222, 0.4779], ["Cl", "2i", 0.0729, 0.9393, 0.1074], ["Cl", "2i", 0.4094, 0.7295, 0.9381]], "relaxed_in": "r²SCAN+rVV10", "starting_structure": "a measured one from the Crystallography Open Database"}, "values": {"mean_charges_e": {"C": 0.06, "H": 0.08, "O": -1.19, "Cl": -0.25}, "charges_of_unlike_sites_e": {"C1": 1.0, "C2": 0.0, "C3": -0.05, "C4": 0.03, "C5": -0.03, "C6": -0.04, "C7": -0.04, "C8": 0.0, "C9": 0.02, "C10": 0.0, "C11": -0.03, "C12": -0.02, "C13": -0.02, "C14": 0.03, "C15": 0.0}, "mean_basin_volumes_Å3": {"C": 10.3, "H": 6.0, "O": 18.2, "Cl": 30.6}}, "ground_state": {"method": "r²SCAN+rVV10", "program": "our DFT code", "energy_above_hull_meV_per_atom": 218, "magnetic_order": "none"}, "run_times": {"this_property": ["Our DFT code, r²SCAN+rVV10 single point with Bader charges (56 atoms, 72 k-points): 58 s on 16 vCPUs (Intel Xeon)."]}}